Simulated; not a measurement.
{"conductor": "Al3Sc (L12)", "grain_boundary": "asymmetric 41.0° boundary (1 -11 7)/(3 -3 1) (Σ57)", "series": ["Asymmetric high-angle grain boundaries in Al3Sc (L12)", "The asymmetric 41.0° boundary (1 -11 7)/(3 -3 1) (Σ57) in cubic conductors"], "method_of_the_energies": "Plane-wave PAW DFT in our DFT code, at 0 K, without vibrations or spin–orbit coupling. The periodic cell has 416 atoms, and two boundaries about 17 Å apart, which an inversion makes alike. r²SCAN relaxed its atoms (to 0.015 eV/Å, on a coarser mesh, and without the program's test for saddles) and its third vector. The energies are single points on a mesh of 10 k-points in the whole zone, in a single layer along the normal, with a Gaussian smearing of 0.15 eV extrapolated to none, and with the search for lower electronic states on. Those in PBEsol and RPBE are on r²SCAN's structures, scaled evenly to each method's own bulk volume. The plane waves fade out smoothly around 450 eV in r²SCAN, 450 eV in PBEsol and 450 eV in RPBE. The boundary's energy is the excess over the perfect crystal, on the same k-points in the plane, so that much of their error cancels.", "method_of_the_resistance": "Landauer transmission at zero bias between two semi-infinite perfect crystals, from plane-wave PAW DFT in our DFT code, in r²SCAN, PBEsol and LAK (the meta-GGA of Lebeda, Aschebrock and Kümmel), all on one structure. The junction's potential comes from a slab of 592 atoms, with about 15 Å or more of each crystal, k-points that span 38 Å or more, a Gaussian smearing of 0.1 eV and no search for lower electronic states. Each crystal's potential comes from a bulk run of its own. The plane waves fade out smoothly around 330 eV in r²SCAN, 300 eV in PBEsol and 570 eV in LAK. The conductance per area, G, is averaged over the electrons' energies at 300 K, with the atoms at rest, and is summed over 34 inequivalent k-points in r²SCAN, on a fixed mesh of 8×8. With G₁ and G₂ the perfect crystals' ballistic conductances, the specific resistance is 1/G − (1/G₁ + 1/G₂)/2, a formula that takes the arriving electrons' directions to be randomised. 1 fΩ m² is 10⁻¹⁵ Ω m². The junction is one boundary of the periodic cell, cut midway to the next on each side, and not relaxed again. The program's second, refined self-consistent run was left out.", "structure_found_by": "Learned potentials only proposed the structures. 4 independent searches, and one more from their best, made 8,401 trials on the learned NEP89 and PET-MAD-XS, many with annealing, that varied the grains' slide and the boundary's number of atoms, and exchanged unlike atoms, at the crystal's own composition. The learned PET-MAD ranked the best, and another learned potential annealed the lowest again. r²SCAN relaxed 22 candidates, and this is the lowest that ended soundly, as the relaxation's mesh ranked them. No larger repeat was tried, and the search kept the boundary to a layer about 10 Å thick.", "tests": "These tests began from our usual meshes, which have a single layer of k-points along the normal. We tested one randomly drawn high-angle boundary in each of nine conductors, in r²SCAN. Grains about 1.7 times as thick changed the energy by at most 3%. Outside MoSi2, they changed the resistance by 4% in Cu and by under 2% in the rest. In six, 18 Å of each crystal in place of 11, and a finer sum over k-points, each changed the resistance by under 1%. MoSi2's changed by 7% with a longer slab and by 2% with a finer sum. Searches twice as long, from other seeds, changed the energy by at most 1.9% for eight boundaries in elemental metals and eight in compounds, but two of their resistances by 5 and 9%. For one boundary each in CoAl, RhAl, IrAl, NiSi and NiSi2, 22 Å of each crystal in place of 15 changed the resistance by at most 0.4%, though a crystal's potential had strayed by up to 0.5 eV. On 15 ordered grain boundaries in 11 conductors, 25 Å of each crystal in the slab changed the resistance by at most 0.5%. As a second code, SIESTA with TBtrans repeated 21 of our smaller general boundaries and faults in PBEsol, on the same structures and by the same formula. Of those, 9 had guests, and all were drawn at random. Our DFT code's whole resistance differed from SIESTA's by a median 0.9%, and by at most 19%.", "lab_check": "We found no usable measurement of the resistance of a boundary or fault in such a compound. On elemental metals' clean boundaries this method missed its lab check, as in earlier studies, since real polycrystals resisted up to several times as much. These energies haven't been compared with measurements.", "geometry": {"chosen": "At random, from the boundaries with unlike planes on the two sides that fit a small periodic cell, are turned by over 15° and lie over 10° from a symmetric one, leaving out those near Σ3 to Σ11. It stands for a general boundary, but isn't a draw from a real film's.", "lower grain": {"plane": "(1 -11 7)", "along_x": "[-1 -2 -3]"}, "upper grain": {"plane": "(3 -3 1)", "along_x": "[-1 -2 -3]"}, "disorientation_deg": 41.0, "that_smallest_equivalent_rotation's_axis_from_the_boundary's_normal_deg": 90, "sigma": 57, "largest_strain_of_either_grain_in_the_plane_percent": 0.0, "r²SCAN_lattice_constants_A": [4.087, 4.087, 4.087]}, "energy_J_m2": {"r²SCAN": 1.19, "PBEsol": 1.16, "RPBE": 1.0}, "resistance": {"r²SCAN": {"specific_resistance_fOhm_m2": 2.02, "conductance_per_fOhm_m2": 0.264, "perfect_crystal's_ballistic_conductance_per_fOhm_m2": {"lower grain": 0.568, "upper grain": 0.56}, "percent_of_channels_reflected": {"lower grain": 53.5, "upper grain": 52.9}, "percent_that_must_reflect_for_want_of_a_channel_at_the_same_wavevector_of_this_cell": {"lower grain": 6.0, "upper grain": 5.0}, "change_in_the_resistance_on_every_other_k_point_percent": 2.5}, "PBEsol": {"specific_resistance_fOhm_m2": 1.99, "conductance_per_fOhm_m2": 0.2662, "perfect_crystal's_ballistic_conductance_per_fOhm_m2": {"lower grain": 0.571, "upper grain": 0.563}, "percent_of_channels_reflected": {"lower grain": 53.4, "upper grain": 52.7}, "percent_that_must_reflect_for_want_of_a_channel_at_the_same_wavevector_of_this_cell": {"lower grain": 6.0, "upper grain": 4.0}, "change_in_the_resistance_on_every_other_k_point_percent": 2.6}, "LAK": {"specific_resistance_fOhm_m2": 2.03, "conductance_per_fOhm_m2": 0.2626, "perfect_crystal's_ballistic_conductance_per_fOhm_m2": {"lower grain": 0.567, "upper grain": 0.559}, "percent_of_channels_reflected": {"lower grain": 53.7, "upper grain": 53.1}, "percent_that_must_reflect_for_want_of_a_channel_at_the_same_wavevector_of_this_cell": {"lower grain": 6.0, "upper grain": 5.0}, "change_in_the_resistance_on_every_other_k_point_percent": 2.1}}, "its_range_across_methods_as_percent_of_their_mean": 2.0, "resistivity_that_one_such_boundary_across_a_line_every_10_nm_would_add_uOhm_cm": {"r²SCAN": 20.2, "PBEsol": 19.9, "LAK": 20.3}, "resistance_over_that_of_a_wall_that_scatters_every_electron_at_random": {"r²SCAN": 1.1, "PBEsol": 1.1, "LAK": 1.1}, "copper_by_the_same_methods": {"of": "the same boundary", "specific_resistance_fOhm_m2": {"r²SCAN": 0.194, "PBEsol": 0.192, "LAK": 0.199}, "this_one's_over_that": {"r²SCAN": 10, "PBEsol": 10, "LAK": 10}}, "another_form_of_this_boundary": {"about": "In r²SCAN, the highest form on which one of the searches ended, as the relaxation's mesh ranked them.", "energy_J_m2": 1.22, "specific_resistance_fOhm_m2": 1.94}, "the_boundary": {"about": "In r²SCAN, against the perfect crystal with as many atoms. An atom is disturbed if its dozen or so nearest neighbours lie, as a root mean square, over 0.29 Å from their places on either side, where one of the wrong element counts as missing.", "repeat's_area_A2": 218.4, "excess_volume_A3_per_A2": 0.47, "disturbed_atoms_per_nm2": 31.6, "thickness_of_their_layer_A": 7.9, "change_in_pairs_within_3.49_A_per_nm2": {"Al–Al": -8.7, "Al–Sc": -10.5, "Sc–Sc": 2.3}, "shortest_distances_A": {"Al–Al": {"here": 2.49, "in_the_bulk": 2.89}, "Al–Sc": {"here": 2.69, "in_the_bulk": 2.89}, "Sc–Sc": {"here": 3.07, "in_the_bulk": 4.09}}, "roomiest_hole's_distance_to_its_atoms_A": {"here": 2.38, "in_the_bulk": 2.04}}, "structure": {"repeat_in_the_plane_A": [[15.2907, 0.0, 0.0], [5.461, 14.2823, 0.0]], "lower_crystal": {"fills_the_heights_below_A": 0.0, "vectors_A": [[15.2907, 0.0, 0.0], [5.461, 14.2823, 0.0], [-1.0922, 3.9255, 0.3125]], "atoms_A": [["Sc", 7.645, 10.524, 1.406], ["Al", 4.915, 9.814, 0.781], ["Al", 5.461, 11.944, 2.656], ["Al", 6.007, 12.32, -0.156]]}, "atoms_between_A": [["Al", 14.75, 1.966, 0.132], ["Sc", 17.476, 9.107, 0.15], ["Al", 9.824, 9.107, 0.162], ["Al", 7.097, 1.971, 0.163], ["Al", 13.661, 5.887, 0.435], ["Sc", 16.387, 13.026, 0.465], ["Al", 8.732, 13.027, 0.476], ["Al", 6.007, 5.888, 0.504], ["Al", 12.56, 9.818, 0.757], ["Al", 2.184, 2.674, 0.776], ["Sc", 9.824, 2.667, 0.802], ["Al", 4.916, 9.811, 0.816], ["Al", 16.389, 6.602, 1.062], ["Al", 11.461, 13.738, 1.084], ["Al", 19.117, 13.743, 1.098], ["Sc", 8.737, 6.591, 1.098], ["Al", 12.563, 3.382, 1.394], ["Al", 15.301, 10.528, 1.398], ["Al", 4.918, 3.393, 1.427], ["Sc", 7.634, 10.508, 1.451], ["Al", 11.465, 7.304, 1.697], ["Al", 8.742, 0.166, 1.721], ["Sc", 1.088, 0.175, 1.735], ["Al", 3.83, 7.31, 1.756], ["Sc", 15.305, 4.097, 2.001], ["Al", 10.363, 11.237, 2.023], ["Al", 18.032, 11.241, 2.053], ["Al", 7.641, 4.104, 2.063], ["Sc", 14.201, 8.024, 2.301], ["Al", 11.456, 0.87, 2.351], ["Al", 3.817, 0.884, 2.355], ["Al", 6.559, 7.991, 2.407], ["Sc", 13.102, 11.946, 2.638], ["Al", 10.369, 4.788, 2.668], ["Al", 2.748, 4.81, 2.672], ["Al", 5.467, 11.94, 2.714], ["Sc", 6.55, 1.597, 2.943], ["Al", 16.943, 8.739, 2.96], ["Al", 14.206, 1.598, 2.972], ["Al", 9.257, 8.691, 2.988], ["Al", 13.121, 5.493, 3.276], ["Al", 15.835, 12.671, 3.297], ["Al", 8.171, 12.655, 3.311], ["Sc", 5.458, 5.508, 3.345], ["Al", 11.996, 9.438, 3.565], ["Al", 1.637, 2.323, 3.619], ["Al", 9.269, 2.279, 3.648], ["Sc", 4.376, 9.426, 3.661], ["Al", 15.877, 6.244, 3.827], ["Al", 10.905, 13.384, 3.876], ["Sc", 18.584, 13.396, 3.931], ["Al", 8.179, 6.195, 3.983], ["Al", 14.753, 10.165, 4.186], ["Sc", 12.007, 2.963, 4.22], ["Al", 4.408, 3.035, 4.298], ["Al", 7.081, 10.111, 4.303], ["Sc", 10.923, 6.918, 4.479], ["Al", 13.627, 14.097, 4.521], ["Al", 6.005, 14.106, 4.561], ["Al", 3.319, 6.956, 4.604], ["Al", 14.758, 3.703, 4.816], ["Sc", 9.787, 10.82, 4.825], ["Al", 17.459, 10.876, 4.842], ["Al", 7.123, 3.743, 4.935], ["Al", 13.63, 7.676, 5.072], ["Sc", 3.239, 0.552, 5.177], ["Al", 10.909, 0.498, 5.238], ["Al", 6.072, 7.536, 5.374], ["Al", 12.531, 11.541, 5.417], ["Sc", 2.207, 4.454, 5.472], ["Al", 9.777, 4.382, 5.518], ["Al", 4.922, 11.534, 5.625], ["Sc", 16.374, 8.361, 5.746], ["Al", 5.986, 1.261, 5.795], ["Al", 13.659, 1.302, 5.846], ["Al", 8.704, 8.254, 5.863], ["Al", 12.468, 5.05, 6.029], ["Sc", 15.18, 12.303, 6.125], ["Al", 7.63, 12.278, 6.207], ["Al", 4.994, 5.166, 6.332], ["Al", 11.4, 9.035, 6.372], ["Al", 15.191, 5.872, 6.4], ["Al", 10.341, 12.975, 6.505], ["Al", 3.768, 9.17, 6.539], ["Sc", 8.739, 1.874, 6.539], ["Al", 1.151, 2.023, 6.547], ["Al", 18.021, 12.929, 6.629], ["Al", 14.237, 9.727, 6.949], ["Al", 3.92, 2.628, 7.121], ["Al", 10.203, 6.497, 7.152], ["Al", 12.84, 13.721, 7.153], ["Sc", 6.684, 9.681, 7.181], ["Al", 11.49, 2.635, 7.224], ["Sc", 5.455, 13.837, 7.33], ["Al", 2.658, 6.589, 7.355], ["Al", 17.009, 10.665, 7.623], ["Al", 6.731, 3.592, 7.665], ["Al", 9.377, 10.69, 7.699], ["Sc", 14.316, 3.582, 7.712], ["Sc", 12.966, 7.112, 7.776], ["Al", 2.806, 0.276, 8.059], ["Al", 10.336, 0.118, 8.106], ["Sc", 12.11, 11.124, 8.225], ["Sc", 7.507, 6.435, 8.463], ["Al", 1.826, 4.005, 8.495], ["Al", 9.412, 4.083, 8.503], ["Al", 4.907, 7.827, 8.538], ["Sc", 4.434, 11.05, 8.795], ["Al", 15.486, 6.203, 8.921], ["Al", 10.629, 13.504, 8.982], ["Al", 18.206, 13.519, 9.04], ["Al", 14.994, 11.412, 9.314], ["Al", 13.774, 9.086, 9.406], ["Al", 6.204, 1.69, 9.459], ["Al", 7.234, 11.39, 9.46], ["Sc", 4.551, 4.161, 9.494], ["Al", 8.898, 8.758, 9.495], ["Al", 12.11, 4.104, 9.521], ["Al", 10.569, 6.435, 9.669], ["Sc", 16.542, 8.755, 9.674], ["Al", 13.749, 1.632, 9.7], ["Sc", 13.363, 13.671, 9.815], ["Al", 2.841, 6.41, 9.9], ["Al", 5.613, 13.484, 9.987], ["Al", 9.034, 1.9, 10.296], ["Al", 7.277, 4.218, 10.449], ["Sc", 1.284, 1.776, 10.482], ["Al", 11.479, 8.866, 10.512], ["Al", 14.882, 4.099, 10.566], ["Al", 8.369, 13.673, 10.591], ["Al", 17.556, 11.306, 10.617], ["Sc", 9.94, 11.283, 10.638], ["Al", 16.02, 13.769, 10.707], ["Al", 5.634, 6.49, 10.721], ["Sc", 13.302, 6.563, 10.773], ["Al", 3.877, 8.979, 10.774], ["Al", 12.766, 11.282, 11.32], ["Sc", 6.655, 9.073, 11.378], ["Al", 8.324, 6.699, 11.404], ["Al", 4.015, 1.92, 11.452], ["Al", 11.625, 1.952, 11.492], ["Al", 2.364, 4.231, 11.501], ["Sc", 9.973, 4.312, 11.518], ["Al", 5.029, 11.41, 11.62], ["Al", 11.116, 13.761, 11.623], ["Al", 16.014, 6.652, 11.642], ["Sc", 18.691, 13.805, 11.726], ["Al", 14.486, 8.986, 11.835], ["Sc", 6.751, 2.038, 12.375], ["Al", 9.378, 9.172, 12.441], ["Al", 5.077, 4.386, 12.447], ["Al", 7.749, 11.552, 12.457], ["Al", 14.36, 2.037, 12.475], ["Al", 11.053, 6.8, 12.48], ["Al", 12.706, 4.386, 12.48], ["Sc", 15.429, 11.575, 12.514], ["Al", 13.811, 13.934, 12.525], ["Al", 6.165, 13.978, 12.548], ["Al", 17.082, 9.183, 12.561], ["Sc", 3.421, 6.771, 12.592], ["Al", 7.778, 4.559, 13.349], ["Al", 9.446, 2.169, 13.373], ["Al", 1.804, 2.15, 13.393], ["Al", 10.531, 11.664, 13.406], ["Sc", 15.451, 4.517, 13.412], ["Al", 6.166, 6.936, 13.416], ["Sc", 8.9, 14.055, 13.422], ["Sc", 12.143, 9.293, 13.427], ["Al", 4.538, 9.293, 13.481], ["Al", 18.158, 11.654, 13.481], ["Al", 16.532, 14.071, 13.487], ["Al", 13.804, 6.899, 13.519], ["Al", 4.529, 2.292, 14.309], ["Sc", 8.882, 7.048, 14.315], ["Al", 7.24, 9.428, 14.342], ["Al", 10.519, 4.671, 14.343], ["Al", 13.242, 11.809, 14.362], ["Al", 11.622, 14.211, 14.37], ["Al", 2.887, 4.64, 14.38], ["Sc", 12.171, 2.292, 14.383], ["Sc", 5.605, 11.815, 14.406], ["Al", 16.522, 7.043, 14.423], ["Al", 19.269, 14.203, 14.434], ["Al", 14.888, 9.45, 14.469], ["Al", 7.252, 2.42, 15.25], ["Al", 8.337, 11.916, 15.295], ["Sc", 5.613, 4.793, 15.298], ["Sc", 8.894, 0.045, 15.298], ["Al", 9.962, 9.539, 15.307], ["Al", 11.611, 7.175, 15.31], ["Al", 14.913, 2.412, 15.312], ["Al", 13.27, 4.783, 15.324], ["Al", 1.261, 0.03, 15.339], ["Al", 3.978, 7.166, 15.346], ["Al", 15.982, 11.933, 15.347], ["Sc", 17.633, 9.546, 15.374], ["Al", 9.97, 2.549, 16.208], ["Al", 8.34, 4.928, 16.212], ["Sc", 11.059, 12.048, 16.232], ["Al", 3.981, 0.16, 16.234], ["Al", 6.706, 7.31, 16.236], ["Sc", 2.346, 2.531, 16.243], ["Al", 12.696, 9.668, 16.256], ["Al", 15.996, 4.907, 16.276], ["Al", 5.069, 9.683, 16.288], ["Al", 18.715, 12.058, 16.293], ["Al", 11.616, 0.176, 16.293], ["Sc", 14.35, 7.295, 16.299]], "upper_crystal": {"fills_the_heights_above_A": 16.725, "vectors_A": [[-3.2766, 4.7608, 0.0], [-12.0141, -4.7608, 0.0], [-3.2766, -2.2551, 0.9375]], "atoms_A": [["Sc", 14.349, 7.298, 16.257], ["Al", 11.619, 7.173, 15.319], ["Al", 12.165, 7.549, 18.132], ["Al", 12.711, 9.678, 16.257]]}}, "run_times": ["r²SCAN relaxation of the bulk, in our DFT code (4 atoms): 6 s on 16 vCPUs (AMD EPYC).", "search for the boundary's low forms, on the learned potentials NEP89, PET-MAD-XS and PET-MAD, 5 runs: 9,717 to 9,775 s each on 32 vCPUs (AMD EPYC).", "anneals by molecular dynamics, and relaxations with a learned potential, and not DFT, 3 runs (380 to 416 atoms): 704 to 773 s each on one shared H100.", "r²SCAN relaxation of a form of the boundary, in our DFT code, 22 runs (380 to 416 atoms): 13 to 23 s each on one H100.", "r²SCAN single points of the grains' perfect crystals, in our DFT code, 2 runs (4 atoms): 10 to 12 s each on one H100.", "r²SCAN single point of the bicrystal, in our DFT code, 2 runs (400 to 416 atoms): 65 to 80 s each on one H100.", "PBEsol relaxation of the bulk, in our DFT code (4 atoms): 6 s on 16 vCPUs (AMD EPYC).", "PBEsol single point of the bicrystal, in our DFT code (416 atoms): 28 s on one H100.", "PBEsol single points of the grains' perfect crystals, in our DFT code (4 atoms): 15 s on one H100.", "RPBE relaxation of the bulk, in our DFT code (4 atoms): 6 s on 16 vCPUs (AMD EPYC).", "RPBE single point of the bicrystal, in our DFT code (416 atoms): 33 s on one H100.", "RPBE single points of the grains' perfect crystals, in our DFT code (4 atoms): 12 s on one H100.", "r²SCAN transmission in our DFT code, 2 runs (584 to 592 atoms): 513 to 536 s each on one H100.", "PBEsol transmission in our DFT code (592 atoms): 360 s on one H100.", "LAK transmission in our DFT code (592 atoms): 1,407 s on one H100."]}